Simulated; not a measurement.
{"formula": "BaMg4Ge2Si", "space_group": "P4/mmm", "property": "orbital make-up of the electronic states", "method": {"name": "r²SCAN, with Löwdin's projections of the states", "program": "our DFT code", "known_error": "In our tests on 61 crystals, our DFT code and VASP agreed within 0.05 eV on a centre and 1 point on a share nine times in ten, but another choice of orbitals often changes a share by 10 to 60% of itself, and typically moves a centre by 0.1 eV, or by 0.3 for an early metal's d and 0.7 for a metal's p."}, "notes": ["Our DFT code projects the states on free atoms' orbitals, made orthogonal by Löwdin's method, and our own script averages over energy, so counts and shares are approximate.", "A shell's centre is the mean energy of the middle 80% of its filled states, over all its element's atoms, and its marks are the means around their 10% and 90% points. Its count includes its share of the bonds, so a formally empty shell has one too.", "Energies are from the Fermi level, and states are counted down to −17 eV. A shell may have gaps between its marks, so its centre is a mean and needn't be a level. Weight in a distant band can pull a mark far out, and the centre too.", "Densities of states are of both spins, and are converged to about 5%, except beside narrow peaks and in dips. Those at the Fermi level are averaged over about 0.1 eV, so beside a steep edge they take in its tail.", "The rest of the states lies in shells that aren't named, such as most elements' outer s, or in no orbital, as between the atoms. Most metals' empty p shells aren't projected on, so their neighbours' counts and shares take in part of that weight.", "The empty d shell of Ba is projected on for the shares, and not for the counts.", "The d shell of Ba is wide enough to take in part of the neighbours' states, so its weight at the Fermi level can be too high.", "These states are calculated without spin–orbit coupling, which would split Ba 5p."], "values": {"filled_shells": {"Ba 5p": {"electrons_per_atom": 6.0, "centre_eV": -13.73, "lower_mark_eV": -13.9, "upper_mark_eV": -13.1}, "Ge 4s": {"electrons_per_atom": 1.6, "centre_eV": -8.44, "lower_mark_eV": -9.6, "upper_mark_eV": -5.5}, "Ge 4p": {"electrons_per_atom": 4.1, "centre_eV": -2.18, "lower_mark_eV": -5.0, "upper_mark_eV": -0.6}, "Si 3p": {"electrons_per_atom": 4.5, "centre_eV": -2.62, "lower_mark_eV": -4.3, "upper_mark_eV": -1.0}}, "states_at_the_fermi_level_per_eV_per_atom": 0.088, "mean_states_per_eV_per_atom_in_ranges_from_the_fermi_level": {"−1.5 to 0 eV": 0.33, "−0.3 to 0 eV": 0.26, "0 to 0.3 eV": 0.043, "0 to 1.5 eV": 0.26}, "shares_at_the_fermi_level_percent": {"Ge 4p": 54, "Si 3p": 17, "Ba 5d": 12, "Ge 4s": 2, "the rest": 15}, "states_at_the_fermi_level_per_eV_per_atom_of_its_element": {"Ba 5d": 0.085, "Ge 4s": 0.007, "Ge 4p": 0.19, "Si 3p": 0.12}}, "structure": {"cell": {"a": 4.62, "c": 8.719}, "sites": [["Ba", "1a", 0, 0, 0], ["Mg", "4i", 0, 0.5, 0.3203], ["Ge", "2h", 0.5, 0.5, 0.1484], ["Si", "1b", 0, 0, 0.5]], "relaxed_in": "r²SCAN", "starting_structure": "a calculated one from the Open Quantum Materials Database"}, "ground_state": {"method": "r²SCAN", "program": "our DFT code", "energy_above_hull_meV_per_atom": 12, "magnetic_order": "none"}, "notes_on_the_results": {"notes": ["Within 1.5 eV of the Fermi level the density of states, per eV and atom and averaged over about 0.1 eV, is highest (0.60) at +1.20 eV. Within 1.5 eV of the Fermi level it is lowest (0.039) at +0.15 eV."]}, "run_times": {"this_property": ["Our DFT code, r²SCAN single point with density of states, 2 runs (8 atoms, 256 k-points, 1,568-point k-mesh for the density of states): 10 to 15 s each on 16 vCPUs (AMD EPYC).", "Of these, the runs added for the analysis of the shells (methods run: r²SCAN) used 2.7 vCPU-minutes.", "Of these, the runs added for the analysis of the Fermi level (methods run: r²SCAN) used 4.0 vCPU-minutes.", "A calculation may also rest on runs that weren't added for it."]}}